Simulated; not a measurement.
{"material": "amorphous In₅₇Sn₄₃ oxide", "family": "amorphous oxide semiconductors", "design": {"base": "Sn", "second": "In", "second_percent": 57, "third": null, "third_percent": 0, "fourth": null, "fourth_percent": 0}, "nominal_atomic_percent": {"In": 20.99, "O": 63.17, "Sn": 15.84}, "method": "One cell of this glass, which learned potentials quenched from the melt and DFT then relaxed. One cell's values scatter about the glass's. Springs kept the hot anions from pairing. So fast a quench leaves more disorder than a real glass has, and the composition may really crystallise or unmix. VASP then calculated the cells in r²SCAN+rVV10 at one k-point, without spin. A cell counts as relaxed if no force is over 0.15 eV/Å. A learned potential proposes how the ions follow a strain or a field, and directions in which it slides are pinned. That can leave one cell's modulus a fifth too high. The moduli are Voigt's averages, an upper bound. Neighbours are counted within 1.32 times the cation's usual distance to its three nearest anions, and their means are over the cations. The mean bond length averages each kind of bond's median. The formation energy is from the elements' crystals and molecules, whose runs had their own cutoff and k-meshes, with no correction. The electrons' responses are plain r²SCAN's. ε∞ is from our DFT code, by perturbation theory on a 3×3×3 mesh, with the cells as VASP had relaxed them. The ions' part of κ is VASP's, with Born charges from a finite field at one k-point. The spectrum is VASP's, of independent electrons on a 3×3×3 mesh, with the empty bands raised by HSE06's shift. Tauc's line is fitted where α is 30,000 to 200,000 per cm, and no gap is given where it ends well below the cells' lowest transitions. The index is at 633 nm, from our DFT code's ε∞, with that spectrum's dispersion.", "check_against_measurements": {"summary": "Against measurements on dense films and bulk glasses of oxides and oxynitrides, this method's mean error, and its root-mean-square error in a change, were: density 1% low and 5% (45 cases); Young's modulus 18% low and 21% (29 cases); index 1% high and 3% (34 cases); dielectric constant κ 3% low and 37% (76 cases); Tauc gap 13% low and 23% (31 cases, and 1 with no value). Over amorphous materials of all sorts, they were 1% high and 2% for 50 bond lengths, and 1% high and 13% for 53 coordination numbers. No formation energy or thermal conductivity was compared. Those cases had ε∞ from VASP's finite field at one k-point, so the index and κ with our DFT code's ε∞ haven't been compared with measurements.", "properties": {"density": {"bar": "met", "least_change_taken_as_resolved": "12%"}, "Young's modulus": {"bar": "missed, with an error in a change of 21% (23% among films), against a bar of 11% and 64% for predicting no change", "least_change_taken_as_resolved": "26%"}, "refractive index": {"bar": "missed, with an error in a change of 4.1% among films, against a bar of 3.5% and 19% for predicting no change", "least_change_taken_as_resolved": "7%"}, "dielectric constant κ": {"bar": "missed, with an error in a change of 37% (45% among films), against a bar of 15% and 90% for predicting no change", "least_change_taken_as_resolved": "57%"}, "mean bond length": {"bar": "missed, with an error in a change of 2.7% among films, against a bar of 2% and 22% for predicting no change", "least_change_taken_as_resolved": "4%"}, "mean coordination number": {"bar": "missed, with an error in a change of 13% (15% among films), against a bar of 10% and 69% for predicting no change", "least_change_taken_as_resolved": "17%"}}}, "atoms_in_the_cell": {"In": 22, "O": 65, "Sn": 16}, "density_g_per_cm3": 6.852, "youngs_modulus_gpa": 120.313, "mean_coordination": 5.816, "mean_bond_length_angstrom": 2.125, "formation_energy_ev_per_atom": -1.775, "static_dielectric_constant": 17.327, "refractive_index": 2.193, "tauc_gap_ev": 1.928, "bulk_modulus_gpa": 119.881, "shear_modulus_gpa": 45.138, "electronic_dielectric_constant": 4.52, "hse06_gap_between_levels_at_gamma_ev": 1.708, "failures": [], "structure_from_the_learned_potential": {"cubic_cell_side_angstrom": 11.001, "positions_angstrom": {"In": [[4.117, 1.657, 2.904], [0.317, 6.558, 3.312], [5.965, 6.355, 0.841], [0.634, 5.405, 10.268], [1.773, 2.736, 8.752], [4.231, 5.053, 8.903], [9.332, 2.468, 10.239], [10.179, 1.248, 7.253], [10.594, 8.44, 8.822], [7.784, 3.882, 6.945], [2.488, 10.663, 7.792], [7.914, 9.279, 6.786], [0.999, 2.902, 1.744], [4.122, 7.556, 3.079], [3.2, 5.121, 1.077], [6.19, 2.932, 0.451], [1.09, 1.495, 4.686], [6.267, 10.194, 2.471], [4.275, 0.094, 10.435], [0.659, 0.101, 10.427], [7.912, 6.135, 9.329], [7.469, 9.11, 10.255]], "O": [[7.63, 5.648, 2.657], [2.357, 6.024, 2.99], [1.275, 1.342, 6.849], [6.829, 0.007, 6.683], [6.612, 6.226, 4.988], [10.9, 1.704, 9.186], [3.157, 9.32, 6.331], [3.656, 6.632, 7.585], [5.924, 8.528, 6.937], [4.937, 0.435, 1.375], [10.024, 1.568, 4.105], [2.715, 6.045, 10.119], [0.026, 5.354, 1.573], [7.342, 4.789, 0.092], [7.92, 9.633, 1.172], [3.534, 9.357, 9.375], [10.0, 9.756, 10.569], [10.081, 5.494, 4.821], [6.221, 10.518, 9.515], [9.213, 3.379, 2.301], [1.736, 3.669, 10.943], [10.07, 10.253, 2.72], [0.739, 7.943, 4.85], [6.366, 7.337, 10.086], [9.985, 3.262, 6.347], [4.765, 0.909, 4.774], [6.115, 2.69, 7.077], [3.486, 3.447, 7.791], [6.193, 5.419, 7.865], [7.691, 3.663, 4.849], [5.811, 2.943, 2.5], [9.74, 10.416, 6.368], [0.735, 3.547, 3.767], [0.672, 10.101, 8.511], [7.475, 0.634, 3.252], [8.994, 7.036, 0.183], [7.94, 1.702, 0.499], [5.337, 1.97, 9.82], [2.505, 0.967, 9.619], [8.311, 2.022, 8.345], [6.188, 9.247, 4.403], [4.939, 5.588, 2.555], [1.112, 10.442, 4.482], [4.674, 4.23, 5.068], [3.825, 7.38, 0.977], [2.811, 2.585, 4.981], [1.708, 5.435, 5.752], [6.19, 7.957, 2.284], [10.654, 1.453, 0.917], [4.367, 0.607, 7.34], [0.737, 4.498, 8.357], [3.63, 9.539, 3.187], [0.659, 7.541, 10.367], [8.537, 8.302, 8.548], [3.042, 3.492, 2.426], [4.833, 4.595, 10.871], [8.757, 8.32, 5.174], [9.733, 4.482, 10.372], [2.031, 1.058, 2.594], [0.75, 8.338, 2.048], [9.39, 7.567, 2.872], [0.514, 7.149, 7.401], [2.129, 9.996, 0.54], [8.971, 5.443, 7.669], [3.888, 7.01, 5.061]], "Sn": [[4.348, 2.424, 6.235], [1.822, 10.009, 2.576], [9.816, 8.708, 1.271], [6.413, 1.12, 8.323], [9.048, 1.116, 2.25], [7.55, 7.515, 3.743], [10.846, 5.267, 6.752], [2.598, 8.108, 10.586], [5.333, 6.697, 6.48], [6.225, 4.495, 3.717], [5.069, 10.155, 5.835], [9.661, 3.565, 4.283], [2.235, 7.431, 6.229], [2.69, 4.472, 4.258], [10.363, 9.48, 4.655], [9.039, 5.179, 1.21]]}}, "structure_relaxed_by_dft": {"cubic_cell_side_angstrom": 10.982, "positions_angstrom": {"In": [[4.111, 1.652, 2.896], [0.315, 6.55, 3.311], [5.949, 6.337, 0.833], [0.63, 5.406, 10.244], [1.767, 2.729, 8.737], [4.225, 5.039, 8.894], [9.31, 2.465, 10.23], [10.16, 1.248, 7.246], [10.568, 8.428, 8.806], [7.775, 3.866, 6.935], [2.481, 10.649, 7.769], [7.899, 9.251, 6.778], [0.989, 2.894, 1.737], [4.122, 7.551, 3.074], [3.183, 5.11, 1.078], [6.169, 2.918, 0.453], [1.088, 1.497, 4.681], [6.248, 10.175, 2.465], [4.269, 0.094, 10.406], [0.66, 0.107, 10.413], [7.887, 6.128, 9.293], [7.459, 9.088, 10.246]], "O": [[7.619, 5.632, 2.651], [2.352, 6.023, 2.978], [1.277, 1.342, 6.838], [6.825, 0.003, 6.666], [6.606, 6.219, 4.978], [10.876, 1.704, 9.173], [3.149, 9.304, 6.307], [3.642, 6.615, 7.581], [5.911, 8.505, 6.931], [4.935, 0.443, 1.36], [10.0, 1.556, 4.098], [2.706, 6.04, 10.1], [0.031, 5.349, 1.562], [7.328, 4.774, 0.079], [7.916, 9.634, 1.179], [3.529, 9.336, 9.336], [9.973, 9.748, 10.544], [10.053, 5.49, 4.811], [6.213, 10.492, 9.498], [9.199, 3.375, 2.289], [1.728, 3.659, 10.915], [10.048, 10.225, 2.728], [0.735, 7.932, 4.857], [6.343, 7.326, 10.06], [9.972, 3.254, 6.337], [4.745, 0.902, 4.769], [6.106, 2.684, 7.06], [3.476, 3.444, 7.775], [6.188, 5.402, 7.852], [7.682, 3.655, 4.84], [5.8, 2.937, 2.502], [9.734, 10.385, 6.383], [0.729, 3.549, 3.755], [0.677, 10.08, 8.501], [7.45, 0.628, 3.269], [8.974, 7.033, 0.171], [7.914, 1.687, 0.504], [5.327, 1.967, 9.796], [2.503, 0.969, 9.608], [8.294, 2.008, 8.336], [6.167, 9.21, 4.391], [4.923, 5.579, 2.56], [1.127, 10.427, 4.48], [4.671, 4.231, 5.069], [3.833, 7.387, 0.971], [2.799, 2.59, 4.982], [1.701, 5.426, 5.737], [6.19, 7.943, 2.264], [10.633, 1.438, 0.921], [4.363, 0.606, 7.335], [0.734, 4.489, 8.34], [3.641, 9.542, 3.18], [0.649, 7.543, 10.365], [8.514, 8.272, 8.534], [3.037, 3.484, 2.424], [4.819, 4.582, 10.857], [8.745, 8.311, 5.153], [9.717, 4.48, 10.346], [2.023, 1.062, 2.584], [0.76, 8.329, 2.051], [9.371, 7.524, 2.842], [0.517, 7.135, 7.404], [2.138, 9.978, 0.54], [8.955, 5.445, 7.638], [3.879, 6.992, 5.05]], "Sn": [[4.339, 2.421, 6.227], [1.828, 10.0, 2.575], [9.809, 8.693, 1.265], [6.4, 1.113, 8.304], [9.015, 1.097, 2.248], [7.542, 7.501, 3.731], [10.826, 5.259, 6.738], [2.597, 8.098, 10.563], [5.324, 6.677, 6.471], [6.219, 4.486, 3.712], [5.061, 10.134, 5.825], [9.646, 3.559, 4.271], [2.233, 7.415, 6.227], [2.696, 4.474, 4.249], [10.357, 9.474, 4.664], [9.024, 5.179, 1.202]]}}, "run_times": ["melt and quench on the learned potential PET-MAD-S 1.6 (98 atoms): 10,364 s on 4 vCPUs (Intel Xeon).", "r²SCAN response to a field in our DFT code, 4 runs (98 to 103 atoms): 29 to 44 s each on one H100."]}